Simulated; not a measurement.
{"formula": "Sc4Nb2Ge3C3", "space_group": "C2/c", "property": "orbital make-up of the electronic states", "method": {"name": "r²SCAN, with Löwdin's projections of the states", "program": "our DFT code", "known_error": "In our tests on 61 crystals, our DFT code and VASP agreed within 0.05 eV on a centre and 1 point on a share nine times in ten, but another choice of orbitals often changes a share by 10 to 60% of itself, and typically moves a centre by 0.1 eV, or by 0.3 for an early metal's d and 0.7 for a metal's p."}, "notes": ["Our DFT code projects the states on free atoms' orbitals, made orthogonal by Löwdin's method, and our own script averages over energy, so counts and shares are approximate.", "A shell's centre is the mean energy of the middle 80% of its filled states, over all its element's atoms, and its marks are the means around their 10% and 90% points. Its count includes its share of the bonds, so a formally empty shell has one too.", "Energies are from the Fermi level, and states are counted down to −17 eV. A shell may have gaps between its marks, so its centre is a mean and needn't be a level. Weight in a distant band can pull a mark far out, and the centre too.", "Densities of states are of both spins, and are converged to about 5%, except beside narrow peaks and in dips. Those at the Fermi level are averaged over about 0.1 eV, so beside a steep edge they take in its tail.", "The rest of the states lies in shells that aren't named, such as most elements' outer s, or in no orbital, as between the atoms. Most metals' empty p shells aren't projected on, so their neighbours' counts and shares take in part of that weight.", "The d shell of Sc is wide enough to take in part of the neighbours' states, so its weight in the filled states and at the Fermi level can be too high."], "values": {"filled_shells": {"Sc 3d": {"electrons_per_atom": 1.8, "centre_eV": null, "lower_mark_eV": null, "upper_mark_eV": -0.4}, "Nb 4d": {"electrons_per_atom": 4.1, "centre_eV": null, "lower_mark_eV": null, "upper_mark_eV": -0.6}, "Ge 4s": {"electrons_per_atom": 1.5, "centre_eV": -8.48, "lower_mark_eV": -10.9, "upper_mark_eV": -4.7}, "Ge 4p": {"electrons_per_atom": 2.9, "centre_eV": -2.74, "lower_mark_eV": null, "upper_mark_eV": -1.1}, "C 2p": {"electrons_per_atom": 3.3, "centre_eV": -3.14, "lower_mark_eV": -4.5, "upper_mark_eV": -1.8}}, "states_at_the_fermi_level_per_eV_per_atom": 0.37, "mean_states_per_eV_per_atom_in_ranges_from_the_fermi_level": {"−1.5 to 0 eV": 0.3, "−0.3 to 0 eV": 0.35, "0 to 0.3 eV": 0.32, "0 to 1.5 eV": 0.42}, "shares_at_the_fermi_level_percent": {"Sc 3d": 41, "Nb 4d": 35, "Ge 4p": 13, "C 2p": 7, "Ge 4s": 1, "the rest": 4}, "states_at_the_fermi_level_per_eV_per_atom_of_its_element": {"Sc 3d": 0.45, "Nb 4d": 0.78, "Ge 4s": 0.012, "Ge 4p": 0.19, "C 2p": 0.1}}, "structure": {"cell": {"a": 9.821, "b": 5.682, "c": 13.893, "beta": 103.96}, "sites": [["Sc", "8f", 0.1154, 0.0759, 0.0955], ["Sc", "8f", 0.2139, 0.0879, 0.4045], ["Nb", "8f", 0.0596, 0.4132, 0.9198], ["Ge", "4e", 0, 0.8668, 0.25], ["Ge", "8f", 0.1413, 0.4446, 0.2485], ["C", "4c", 0.25, 0.25, 0], ["C", "8f", 0.0799, 0.26, 0.5001]], "relaxed_in": "r²SCAN", "starting_structure": "a calculated one from the Open Quantum Materials Database"}, "ground_state": {"method": "r²SCAN", "program": "our DFT code", "energy_above_hull_meV_per_atom": 33, "magnetic_order": "none"}, "notes_on_the_results": {"notes": ["Part of Sc 3d lies far down, among the s bands, which pull its lower mark down to −7.6 eV, and can pull its centre too, which comes out at −2.46 eV, so neither is given as a value.", "Part of Nb 4d lies far down, among the s bands, which pull its lower mark down to −8.2 eV, and can pull its centre too, which comes out at −3.21 eV, so neither is given as a value.", "Part of Ge 4p lies far down, among the s bands, which pull its lower mark down to −6.4 eV, so that isn't given as a value.", "Within 1.5 eV of the Fermi level the density of states, per eV and atom and averaged over about 0.1 eV, is highest (0.58) at +1.45 eV. Within 1.5 eV of the Fermi level it is lowest (0.19) at −0.95 eV."]}, "run_times": {"this_property": ["Our DFT code, r²SCAN single point with density of states (24 atoms, 8×8×8 k-mesh, 14×14×14 k-mesh for the density of states): 7.6 min on 16 vCPUs (Intel Xeon)."]}}